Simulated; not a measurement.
{"formula": "Sc6InAl", "space_group": "P4/mmm", "property": "magnetic moments under pressure", "method": {"name": "r²SCAN, from cells of slightly less and more volume with the shape and atoms relaxed, at 0 K", "program": "dft", "known_error": "In our tests of r²SCAN on three strongly magnetic metals, the net moment's fall with pressure was within 12% of the measured one in two of them, but three times too small in YFe₂, and in 29 crystals whose d ln m/d ln V was 1 or more, another meta-GGA found no magnetic order in half, and typically differed by a factor of two in the rest."}, "notes": ["The remaining notes are on the crystal's structure and ground state.", "r²SCAN can give a metal moments that are too large, or that the real one lacks, and can choose the wrong order."], "values": {"log_moment_slope_with_log_volume": 0.37, "hydrostatic_bulk_modulus_GPa": 65.6}, "structure": {"cell": {"a": 4.484, "c": 8.966}, "sites": [["Sc", "1a", 0, 0, 0], ["Sc", "1b", 0, 0, 0.5], ["Sc", "4i", 0, 0.5, 0.255], ["In", "1c", 0.5, 0.5, 0], ["Al", "1d", 0.5, 0.5, 0.5]], "relaxed_in": "r²SCAN", "starting_structure": "a calculated one from the Alexandria database"}, "ground_state": {"method": "r²SCAN", "program": "dft", "energy_above_hull_meV_per_atom": 27, "magnetic_order": "ferromagnetic"}, "notes_on_the_results": {"notes": ["With 2% less and more volume (steps of 0.02 in ln V), and the shape and atoms relaxed, in the same magnetic order, the pressure changes by +1.36 and −1.27 GPa, which is a bulk modulus of 65.6 GPa. Each 1% of volume changes a by 0.33% and c by 0.33%.", "The integral of the spin density's size, which is 0.50 μB per atom, changes by −0.79% when squeezed and by +0.69% when stretched, so d ln m/d ln V is 0.37. The net moment changes by −0.020 and +0.015 μB per formula unit."]}, "run_times": {"this_property": ["r²SCAN relaxation in a fixed cell, 5 runs (8 atoms, 486 k-points, spin-polarised): from 11 s (1 step) to 23 s (3 steps) on 16 vCPUs (AMD EPYC), summing to 82 s."]}}